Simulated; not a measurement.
{"formula": "ZrTaCr", "space_group": "Imma", "property": "magnetic moments under pressure", "method": {"name": "r²SCAN, from cells of slightly less and more volume with the shape and atoms relaxed, at 0 K", "program": "dft", "known_error": "In our tests of r²SCAN on three strongly magnetic metals, the net moment's fall with pressure was within 12% of the measured one in two of them, but three times too small in YFe₂, and in 29 crystals whose d ln m/d ln V was 1 or more, another meta-GGA found no magnetic order in half, and typically differed by a factor of two in the rest."}, "notes": ["r²SCAN can give V, Cr or Mn moments that are too large, or that the real metal lacks, and may then make it far too soft. In one test, on ten metals in which a third or more of the atoms were of those elements and had at least 1 μB, three bulk moduli were 24 to 43% below the measured ones, and the rest within 18%.", "The values leave out spin–orbit coupling.", "The remaining notes are on the crystal's structure and ground state.", "r²SCAN puts the magnetic metals Cr, Fe and Co too low in energy beside many of their compounds, so one that has been made can seem unstable, most of all where that element is among its competing phases.", "r²SCAN can give a metal moments that are too large, or that the real one lacks, and can choose the wrong order."], "structure": {"cell": {"a": 5.283, "b": 5.545, "c": 7.52}, "sites": [["Zr", "4e", 0, 0.25, 0.6252], ["Ta", "4a", 0, 0, 0], ["Cr", "4c", 0.25, 0.25, 0.25]], "relaxed_in": "r²SCAN", "starting_structure": "a guess, made by putting other elements into a known structure and scaling its cell"}, "values": {"log_moment_slope_with_log_volume": 2.61, "hydrostatic_bulk_modulus_GPa": 120}, "ground_state": {"method": "r²SCAN", "program": "dft", "energy_above_hull_meV_per_atom": 81, "magnetic_order": "antiferromagnetic"}, "notes_on_the_results": {"notes": ["With 2% less and more volume (steps of 0.02 in ln V), and the shape and atoms relaxed, in the same magnetic order, the pressure changes by +2.46 and −2.32 GPa, which is a bulk modulus of 120 GPa. Each 1% of volume changes a by 0.36%, b by 0.19% and c by 0.45%.", "The integral of the spin density's size, which is 1.03 μB per atom, changes by −5.48% when squeezed and by +4.97% when stretched, so d ln m/d ln V is 2.61."]}, "run_times": {"this_property": ["r²SCAN relaxation in a fixed cell, 6 runs (6 atoms, 800 k-points, spin-polarised, 2 steps): 33 to 46 s each on 16 vCPUs (Intel Xeon), summing to 3.7 min."]}}